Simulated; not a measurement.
{"formula": "Y3TcO7", "space_group": "C222_1", "property": "a calculation that gave no result", "of": {"calculation": "magnetocrystalline anisotropy", "settings": {"functional": "r2SCAN", "self-consistent": false}}, "method": {"name": "magnetocrystalline anisotropy, for the crystal as relaxed in r²SCAN", "program": "dft"}, "notes": ["The remaining notes are on the crystal's structure and ground state.", "r²SCAN can choose the wrong magnetic order, or give one to a crystal that really has none."], "caution": "The crystal's structure or ground state is in some doubt; see the notes after the results.", "structure": {"cell": {"a": 7.49, "b": 10.434, "c": 7.386}, "sites": [["Y", "4a", 0.0427, 0, 0], ["Y", "8c", 0.2312, 0.269, 0.7583], ["Tc", "4a", 0.503, 0, 0], ["O", "4b", 0, 0.1297, 0.25], ["O", "4b", 0, 0.5714, 0.25], ["O", "4b", 0, 0.8624, 0.25], ["O", "8c", 0.1706, 0.3704, 0.0412], ["O", "8c", 0.2034, 0.3776, 0.4766]], "relaxed_in": "r²SCAN", "starting_structure": "a calculated one from the Alexandria database"}, "ground_state": {"method": "r²SCAN", "program": "dft", "energy_above_hull_meV_per_atom": 12, "magnetic_order": "antiferromagnetic"}, "notes_on_the_results": {"notes": ["The anisotropy is not settled, since the spins' response to spin–orbit coupling could not be solved in second variation. Self-consistent runs, which don't need that response, weren't made.", "The remaining notes are on the crystal's structure and ground state.", "Without a U, the gap in r²SCAN of a compound with moments on an open d shell can be several times too narrow."]}, "run_times": {"this_calculation": ["r²SCAN single point with force-theorem magnetic anisotropy, stopped by an error (22 atoms, 64 k-points, spin-polarised): 2.3 min on 16 vCPUs (Intel Xeon).", "r²SCAN single point (22 atoms, 64 k-points, spin-polarised): 49 s on 16 vCPUs (Intel Xeon).", "pymatgen, Ewald sums of magnetic dipoles: 1 s on 4 vCPUs (Intel Xeon).", "Together these used 50 vCPU-minutes."]}}